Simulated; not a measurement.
{"formula": "KTb(C2O4)(SO4)·H2O", "space_group": "P2_1/c", "property": "refractive index and optical absorption", "method": {"name": "r²SCAN+rVV10 by independent particles, moved to HSE06's gap, without excitons, local fields, phonons or spin–orbit coupling", "program": "our DFT code", "known_error": "We have no test with 4f electrons held in the core, and in our tests on 54 other crystals with direct gaps over 1.2 eV, it missed the refractive index measured below the gap by 3% on average."}, "notes": ["The 4f electrons of Tb are held in the core, so every transition from or to them is missing, and the real crystal can absorb light below these onsets.", "The remaining notes are on the crystal's structure and ground state.", "Tb is calculated as trivalent, with its 4f electrons held in the core, so their moment and levels are left out. Its PAW file is pslibrary's, regenerated with an added f projector that was set by agreement with VASP.", "Tb's filled 4f level can really lie above the anions' bands, and narrow the gap greatly.", "The gap in r²SCAN+rVV10 is usually too narrow, unless a real 4f level lies inside it."], "structure": {"cell": {"a": 6.518, "b": 8.478, "c": 14.454, "beta": 112.97}, "sites": [["K", "4e", 0.037, 0.1506, 0.3021], ["Tb", "4e", 0.3302, 0.2441, 0.5854], ["H", "4e", 0.0334, 0.0373, 0.92], ["H", "4e", 0.2679, 0.0341, 0.9159], ["C", "4e", 0.3659, 0.5337, 0.7327], ["C", "4e", 0.4118, 0.0382, 0.7794], ["S", "4e", 0.2632, 0.6656, 0.0274], ["O", "4e", 0.0541, 0.7431, 0.961], ["O", "4e", 0.1751, 0.0936, 0.9435], ["O", "4e", 0.2171, 0.0512, 0.1705], ["O", "4e", 0.2462, 0.006, 0.5027], ["O", "4e", 0.2636, 0.1284, 0.7236], ["O", "4e", 0.3003, 0.6878, 0.1334], ["O", "4e", 0.3479, 0.6088, 0.8036], ["O", "4e", 0.3943, 0.5533, 0.3449], ["O", "4e", 0.4504, 0.7365, 0.0083]], "relaxed_in": "r²SCAN+rVV10", "starting_structure": "a measured one from the Crystallography Open Database"}, "values": {"refractive_index_at_long_wavelengths": 1.64, "electronic_permittivity": 2.7, "refractive_index_at_589_nm": 1.66, "refractive_index_at_589_nm_by_polarisation": {"at 4° from a": 1.64, "along b": 1.66, "nearly perpendicular to the ab plane": 1.68}, "birefringence_at_long_wavelengths": 0.04, "birefringence_at_589_nm": 0.046, "abbe_number": 58, "onset_of_direct_absorption_at_1_per_μm_eV": 5.21, "onset_above_band_gap_eV": 0.15, "onset_of_direct_absorption_at_10_per_μm_eV": 6.47, "direct_absorption_at_589_nm_per_μm": 0, "efficiency_of_an_ideal_solar_cell_0.5_μm_thick_by_direct_absorption_percent": 0.0}, "ground_state": {"method": "r²SCAN+rVV10", "program": "our DFT code", "energy_above_hull_meV_per_atom": 15, "magnetic_order_without_4f_moments": "none"}, "notes_on_the_results": {"notes": ["Every transition is moved up by 1.30 eV, which makes the least direct gap 5.06 eV, as in HSE06. That is also its band gap.", "The transition across r²SCAN+rVV10's least direct gap, at Γ, is forbidden or nearly so: its Kane energy 2|p|²/m is under 0.01 eV. The first transition at that point whose mean Kane energy is 1 eV or more lies 1.51 eV higher.", "Some polarisation reaches 1 per μm at 5.19 eV, and at 5.45 eV all of them do, a spread of 0.26 eV. The first polarisation lies along b and the last at 16° from a, 90° apart.", "Up to 12 eV, the mean ε₂, smoothed by 0.1 eV, has 6 peaks, of which the lowest in energy and the most prominent are 0.42 at 5.7 eV, 1.6 at 7.0 eV, 2.9 at 9.6 eV and 3.1 at 10.2 eV.", "The onsets share the error of HSE06's gap. In our tests on crystals other than halides to which it gave 4 to 6 eV, HSE06 missed 14 measured band gaps by 0.4 eV on average, nearly always too narrow, and 28 edges of absorption by as much, either way."]}, "run_times": {"this_property": ["Our DFT code, HSE06 single point with band energies (64 atoms, 8 k-points, bands at 4 k-points): 3.8 min on 32 vCPUs (AMD EPYC).", "Our DFT code, r²SCAN+rVV10 single point with independent-particle optics (64 atoms, 30 k-points, 368 bands, k·p interpolation between the k-points): 74 s on 16 vCPUs (AMD EPYC).", "Our DFT code, r²SCAN+rVV10 single point with independent-particle optics (64 atoms, 30 k-points, 1 k-point for the optics, 122 empty bands): 49 s on 16 vCPUs (AMD EPYC).", "Together these used 2.6 vCPU-hours."]}}